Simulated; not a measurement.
{"formula": "FrLi2Bi", "space_group": "Pmmn", "property": "effective masses", "method": {"name": "r²SCAN+rVV10 without spin–orbit coupling or phonons, as the bare bands' conductivity masses, averaged over each edge's carriers at 300 K", "program": "The DFT code and BoltzTraP2 26.3.1", "known_error": "In our tests on two lead chalcogenides, of whose gaps spin–orbit coupling takes much, masses without it were about four times the measured ones or more."}, "notes": ["A carrier's mass is the harmonic mean over directions.", "The distance to the next band is the least at one k-point, among the states within 0.1 eV of the edge.", "Coordinates of k are in the reciprocal axes of the conventional cell.", "The remaining notes are on the crystal's structure and ground state.", "Nearly all the compounds of Fr from which the hull is built are copies of like elements' compounds, so a missing competing phase is likelier than usual.", "The ground state's two gaps alone don't show whether spin–orbit coupling has inverted the bands.", "Without spin–orbit coupling, the gap in r²SCAN+rVV10 of a compound of Pb, Bi or Po can be far wider than the real one, as it is in PbTe and Bi₂Te₃.", "With spin–orbit coupling a gap in r²SCAN+rVV10 is usually too narrow, unless the bands are inverted, so it needn't be nearer the real one than the gap without."], "caution": "Some of these results are doubtful; see the notes after them.", "structure": {"origin_choice": 2, "cell": {"a": 4.899, "b": 7.618, "c": 7.24}, "sites": [["Fr", "2a", 0.25, 0.25, 0.0997], ["Li", "4e", 0.25, 0.0632, 0.5781], ["Bi", "2b", 0.25, 0.75, 0.3586]], "relaxed_in": "r²SCAN+rVV10", "starting_structure": "a guess, made by putting other elements into another crystal's structure, with its cell estimated from like compounds, by learned potentials and a fit to DFT's volumes"}, "values": {"electron_mass_mₑ": 0.14, "electron_masses_by_direction_mₑ": {"along b": 0.14, "along c": 0.14, "along a": 0.15}, "electron_density_of_states_mass_mₑ": 0.13, "effective_density_of_conduction_states_at_300_K_per_cm3": 1.2e+18, "conduction_bottom_at": "Γ", "distance_to_the_next_conduction_band_eV": 0.91, "hole_mass_mₑ": 0.4, "hole_masses_by_direction_mₑ": {"along a": 0.17, "along b": 0.67, "along c": 45}, "hole_density_of_states_mass_mₑ": 1.3, "effective_density_of_valence_states_at_300_K_per_cm3": 3.6e+19, "valence_top_at": "Γ", "distance_to_the_next_valence_band_eV": 0.21}, "ground_state": {"method": "r²SCAN+rVV10", "program": "dft", "energy_above_hull_meV_per_atom": 0, "magnetic_order": "none"}, "notes_on_the_results": {"notes": ["Spin–orbit coupling, which is left out, takes much of HSE06's gap, so the real masses may be far from these, and even several times lighter.", "Spin–orbit coupling may invert these bands, which would make these masses false.", "With spin–orbit coupling the valence top is at the zone-boundary point k = (0, 0, 0.5), so the holes' masses may differ from these."]}, "run_times": {"this_property": ["r²SCAN+rVV10 single point with band energies (8 atoms, 90 k-points, bands at 48 k-points): 40 s on 4 vCPUs (Intel Xeon).", "r²SCAN+rVV10 single point with band energies, 5 runs (8 atoms, 90 k-points): from 9 s (bands at 147 k-points) to 27 s (bands at 320 k-points) on 16 vCPUs, summing to 95 s.", "BoltzTraP2, band interpolation and Boltzmann transport (8 atoms, 3 bands, 615 irreducible k-points): 13 s on 4 vCPUs (Intel Xeon).", "Together these used 29 vCPU-minutes."]}}